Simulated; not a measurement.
{"material": "amorphous Mg₀.₆Ta₀.₄O₁.₆ on GaN", "family": "amorphous insulators on GaN and silicon carbide", "design": {"channel": "GaN", "host": "Mg", "guest": "Ta", "share": 0.4, "nitrogen": 0}, "what": "one periodic stack of amorphous Mg₀.₆Ta₀.₄O₁.₆ and GaN(0001), with two interfaces", "formula": "Ga120Mg27Ta18H18N120O81", "method": "Quenched from the melt with the learned potential PET-MAD, and partly relaxed in r²SCAN with the channel's inner planes held. The barriers use this stack's line-up, HSE06 edges for the channel, and dielectric-dependent PBE0 edges for the vibrating glass. The channel is two mirrored halves, whose backs are capped with hydrogen and face each other across a gap.", "check_against_measurements": {"summary": "Barriers for holes were compared with 18 photoemission values from three groups, mostly of simple oxides on GaN. A change of insulator within one group's values was 0.63 eV off, against 1.03 eV for predicting no change, but among the metal oxides alone it was hardly better than predicting no change. Barriers for electrons failed the same check (1.6 eV off, no better than no change), and oxynitrides, the interface's own dipole and the other properties are unchecked.", "properties": {"barrier for holes": {"bar": "missed, with an error in a change of 0.63 eV, where 0.5 was allowed and predicting no change gives 1.03", "least_change_taken_as_resolved": "0.65 eV"}}, "failed": {"barrier for electrons": "an error in a change of 1.63 eV, against a bar of 0.50 and 1.60 for predicting no change"}}, "known_limit": "Against 12 measured cases on GaN and SiC, ten of this method's conduction edges were within about 0.8 eV, as often high as low. MgO's was about 3 eV too low, and that of an oxide of Al and Ti 1.5 eV too high. So a change in the barrier for electrons between insulators was no better than predicting none.", "caveats": ["By our own rule, a cell is partly crystallised if its cations' strongest Bragg peak is over half a perfect crystal's. Glassy ones have 0.15 to 0.4 of it, and some lie between.", "The hybrid's gaps of these glasses can miss those of real films by about 2 eV either way. Silica's is 9.9 eV against a measured 8.9 (Afanas'ev and Stesmans, 2000), and MgO's barriers on GaN are 2.3 eV for holes and 0.1 for electrons, against a measured 1.2 and 2.8 (Supardan and colleagues, 2019)."], "why_null": "On GaN, this method put the conduction edge about 3 eV too low for MgO, and 1.5 eV too high for an oxide of Al and Ti, so it gives no barrier for electrons for insulators like those.", "against_photoemission": "This very pair wasn't compared. In the check's MgO on GaN, the insulator's conduction edge over the channel's valence edge is 2.91 eV below one group's measured value, and the barrier for holes is 1.12 eV above one group's measured value. This design may miss by another amount.", "quench_ps": 13.8, "partly_crystallised": false, "strongest_bragg_peak_of_the_cations": 0.281, "barriers_ev": {"electrons": null, "holes": 2.099}, "r2scan_gap_at_one_k_point_ev": 2.301, "largest_force_left_ev_angstrom": 0.15, "structure_from_learned_potential": {"lattice_angstrom": [[9.567, 5.524, 0.0], [-9.567, 5.524, 0.0], [0.0, 0.0, 46.56]], "sites_fractional": [["Ga", 0.0019, 0.5029, 0.6034], ["Ga", 0.1693, 0.835, 0.6055], ["Ga", 0.0016, 0.0016, 0.6014], ["Ga", 0.1675, 0.3356, 0.6037], ["Ga", 0.3346, 0.6673, 0.6037], ["Ga", 0.3342, 0.1696, 0.6037], ["Ga", 0.4992, 0.5011, 0.6031], ["Ga", 0.6669, 0.8339, 0.6012], ["Ga", 0.5008, 0.0011, 0.6008], ["Ga", 0.6665, 0.3368, 0.6], ["Ga", 0.8347, 0.6688, 0.6029], ["Ga", 0.8368, 0.169, 0.5999], ["N", 0.1695, 0.6707, 0.5892], ["N", 0.3338, 0.0021, 0.5897], ["N", 0.1678, 0.1686, 0.5891], ["N", 0.3335, 0.5008, 0.5888], ["N", 0.501, 0.8343, 0.5886], ["N", 0.4986, 0.3336, 0.5883], ["N", 0.6676, 0.6686, 0.5886], ["N", 0.8338, 0.0003, 0.5881], ["N", 0.6685, 0.1685, 0.588], ["N", 0.8346, 0.5017, 0.5886], ["N", 0.0036, 0.8362, 0.5893], ["N", 0.0011, 0.3358, 0.5886], ["Ga", 0.1674, 0.6678, 0.5476], ["Ga", 0.3322, 0.9999, 0.5475], ["Ga", 0.1673, 0.1676, 0.5472], ["Ga", 0.3334, 0.5002, 0.5473], ["Ga", 0.4995, 0.8325, 0.5467], ["Ga", 0.499, 0.3333, 0.5468], ["Ga", 0.6667, 0.6663, 0.547], ["Ga", 0.8334, 0.9996, 0.5463], ["Ga", 0.6667, 0.1667, 0.5462], ["Ga", 0.8344, 0.5007, 0.5469], ["Ga", 0.0011, 0.8335, 0.5474], ["Ga", 0.0012, 0.3347, 0.5469], ["N", 0.0, 0.5, 0.5331], ["N", 0.1667, 0.8333, 0.5331], ["N", 0.0, 0.0, 0.5331], ["N", 0.1667, 0.3333, 0.5331], ["N", 0.3333, 0.6667, 0.5331], ["N", 0.3333, 0.1667, 0.5331], ["N", 0.5, 0.5, 0.5331], ["N", 0.6667, 0.8333, 0.5331], ["N", 0.5, 0.0, 0.5331], ["N", 0.6667, 0.3333, 0.5331], ["N", 0.8333, 0.6667, 0.5331], ["N", 0.8333, 0.1667, 0.5331], ["Ga", 0.0, 0.5, 0.491], ["Ga", 0.1667, 0.8333, 0.491], ["Ga", 0.0, 0.0, 0.491], ["Ga", 0.1667, 0.3333, 0.491], ["Ga", 0.3333, 0.6667, 0.491], ["Ga", 0.3333, 0.1667, 0.491], ["Ga", 0.5, 0.5, 0.491], ["Ga", 0.6667, 0.8333, 0.491], ["Ga", 0.5, 0.0, 0.491], ["Ga", 0.6667, 0.3333, 0.491], ["Ga", 0.8333, 0.6667, 0.491], ["Ga", 0.8333, 0.1667, 0.491], ["N", 0.1667, 0.6667, 0.4773], ["N", 0.3333, 1.0, 0.4773], ["N", 0.1667, 0.1667, 0.4773], ["N", 0.3333, 0.5, 0.4773], ["N", 0.5, 0.8333, 0.4773], ["N", 0.5, 0.3333, 0.4773], ["N", 0.6667, 0.6667, 0.4773], ["N", 0.8333, 1.0, 0.4773], ["N", 0.6667, 0.1667, 0.4773], ["N", 0.8333, 0.5, 0.4773], ["N", 0.0, 0.8333, 0.4773], ["N", 1.0, 0.3333, 0.4773], ["Ga", 0.1667, 0.6667, 0.4353], ["Ga", 0.3333, 1.0, 0.4353], ["Ga", 0.1667, 0.1667, 0.4353], ["Ga", 0.3333, 0.5, 0.4353], ["Ga", 0.5, 0.8333, 0.4353], ["Ga", 0.5, 0.3333, 0.4353], ["Ga", 0.6667, 0.6667, 0.4353], ["Ga", 0.8333, 1.0, 0.4353], ["Ga", 0.6667, 0.1667, 0.4353], ["Ga", 0.8333, 0.5, 0.4353], ["Ga", 0.0, 0.8333, 0.4353], ["Ga", 1.0, 0.3333, 0.4353], ["N", 0.0, 0.5, 0.4215], ["N", 0.1667, 0.8333, 0.4215], ["N", 0.0, 0.0, 0.4215], ["N", 0.1667, 0.3333, 0.4215], ["N", 0.3333, 0.6667, 0.4215], ["N", 0.3333, 0.1667, 0.4215], ["N", 0.5, 0.5, 0.4215], ["N", 0.6667, 0.8333, 0.4215], ["N", 0.5, 0.0, 0.4215], ["N", 0.6667, 0.3333, 0.4215], ["N", 0.8333, 0.6667, 0.4215], ["N", 0.8333, 0.1667, 0.4215], ["Ga", 0.0, 0.5, 0.3795], ["Ga", 0.1667, 0.8333, 0.3795], ["Ga", 0.0, 0.0, 0.3795], ["Ga", 0.1667, 0.3333, 0.3795], ["Ga", 0.3333, 0.6667, 0.3795], ["Ga", 0.3333, 0.1667, 0.3795], ["Ga", 0.5, 0.5, 0.3795], ["Ga", 0.6667, 0.8333, 0.3795], ["Ga", 0.5, 0.0, 0.3795], ["Ga", 0.6667, 0.3333, 0.3795], ["Ga", 0.8333, 0.6667, 0.3795], ["Ga", 0.8333, 0.1667, 0.3795], ["N", 0.1667, 0.6667, 0.3657], ["N", 0.3333, 1.0, 0.3657], ["N", 0.1667, 0.1667, 0.3657], ["N", 0.3333, 0.5, 0.3657], ["N", 0.5, 0.8333, 0.3657], ["N", 0.5, 0.3333, 0.3657], ["N", 0.6667, 0.6667, 0.3657], ["N", 0.8333, 1.0, 0.3657], ["N", 0.6667, 0.1667, 0.3657], ["N", 0.8333, 0.5, 0.3657], ["N", 0.0, 0.8333, 0.3657], ["N", 1.0, 0.3333, 0.3657], ["H", 0.3333, 1.0, 0.3438], ["H", 0.1667, 0.1667, 0.3438], ["H", 0.3333, 0.5, 0.3438], ["H", 0.5, 0.8333, 0.3438], ["H", 0.6667, 0.6667, 0.3438], ["H", 0.6667, 0.1667, 0.3438], ["H", 0.8333, 0.5, 0.3438], ["H", 0.0, 0.8333, 0.3438], ["H", 1.0, 0.3333, 0.3438], ["Ga", 0.0007, 0.5023, 0.9982], ["Ga", 0.1683, 0.8351, 0.0004], ["Ga", 0.0008, 0.0011, 0.9999], ["Ga", 0.1648, 0.3327, 0.9994], ["Ga", 0.3303, 0.6698, 0.0001], ["Ga", 0.3308, 0.1633, 0.9996], ["Ga", 0.5006, 0.4996, 0.0014], ["Ga", 0.6652, 0.8344, 0.0007], ["Ga", 0.4992, 0.9988, 0.9983], ["Ga", 0.6668, 0.3358, 0.0009], ["Ga", 0.8317, 0.6651, 0.0017], ["Ga", 0.8365, 0.1677, 0.0003], ["N", 0.1634, 0.6674, 0.0142], ["N", 0.3338, 0.9999, 0.0143], ["N", 0.167, 0.1682, 0.0137], ["N", 0.3326, 0.5, 0.0129], ["N", 0.4997, 0.8342, 0.014], ["N", 0.497, 0.331, 0.0138], ["N", 0.6657, 0.6675, 0.0141], ["N", 0.8342, 0.0, 0.0137], ["N", 0.6677, 0.1673, 0.0126], ["N", 0.833, 0.4996, 0.0146], ["N", 0.999, 0.8338, 0.0134], ["N", 0.002, 0.3368, 0.0136], ["Ga", 0.1658, 0.6665, 0.0556], ["Ga", 0.3337, 0.9999, 0.0557], ["Ga", 0.1671, 0.1672, 0.0556], ["Ga", 0.3328, 0.5, 0.0553], ["Ga", 0.4997, 0.8337, 0.0556], ["Ga", 0.4993, 0.3325, 0.0558], ["Ga", 0.6666, 0.6671, 0.0561], ["Ga", 0.8338, 0.0002, 0.0557], ["Ga", 0.6665, 0.1662, 0.0551], ["Ga", 0.834, 0.4997, 0.0559], ["Ga", 0.0004, 0.8338, 0.0556], ["Ga", 0.0007, 0.3345, 0.0554], ["N", 0.0, 0.5, 0.0695], ["N", 0.1667, 0.8333, 0.0695], ["N", 0.0, 0.0, 0.0695], ["N", 0.1667, 0.3333, 0.0695], ["N", 0.3333, 0.6667, 0.0695], ["N", 0.3333, 0.1667, 0.0695], ["N", 0.5, 0.5, 0.0695], ["N", 0.6667, 0.8333, 0.0695], ["N", 0.5, 0.0, 0.0695], ["N", 0.6667, 0.3333, 0.0695], ["N", 0.8333, 0.6667, 0.0695], ["N", 0.8333, 0.1667, 0.0695], ["Ga", 0.0, 0.5, 0.1116], ["Ga", 0.1667, 0.8333, 0.1116], ["Ga", 0.0, 0.0, 0.1116], ["Ga", 0.1667, 0.3333, 0.1116], ["Ga", 0.3333, 0.6667, 0.1116], ["Ga", 0.3333, 0.1667, 0.1116], ["Ga", 0.5, 0.5, 0.1116], ["Ga", 0.6667, 0.8333, 0.1116], ["Ga", 0.5, 0.0, 0.1116], ["Ga", 0.6667, 0.3333, 0.1116], ["Ga", 0.8333, 0.6667, 0.1116], ["Ga", 0.8333, 0.1667, 0.1116], ["N", 0.1667, 0.6667, 0.1253], ["N", 0.3333, 1.0, 0.1253], ["N", 0.1667, 0.1667, 0.1253], ["N", 0.3333, 0.5, 0.1253], ["N", 0.5, 0.8333, 0.1253], ["N", 0.5, 0.3333, 0.1253], ["N", 0.6667, 0.6667, 0.1253], ["N", 0.8333, 1.0, 0.1253], ["N", 0.6667, 0.1667, 0.1253], ["N", 0.8333, 0.5, 0.1253], ["N", 0.0, 0.8333, 0.1253], ["N", 1.0, 0.3333, 0.1253], ["Ga", 0.1667, 0.6667, 0.1673], ["Ga", 0.3333, 1.0, 0.1673], ["Ga", 0.1667, 0.1667, 0.1673], ["Ga", 0.3333, 0.5, 0.1673], ["Ga", 0.5, 0.8333, 0.1673], ["Ga", 0.5, 0.3333, 0.1673], ["Ga", 0.6667, 0.6667, 0.1673], ["Ga", 0.8333, 1.0, 0.1673], ["Ga", 0.6667, 0.1667, 0.1673], ["Ga", 0.8333, 0.5, 0.1673], ["Ga", 0.0, 0.8333, 0.1673], ["Ga", 1.0, 0.3333, 0.1673], ["N", 0.0, 0.5, 0.1811], ["N", 0.1667, 0.8333, 0.1811], ["N", 0.0, 0.0, 0.1811], ["N", 0.1667, 0.3333, 0.1811], ["N", 0.3333, 0.6667, 0.1811], ["N", 0.3333, 0.1667, 0.1811], ["N", 0.5, 0.5, 0.1811], ["N", 0.6667, 0.8333, 0.1811], ["N", 0.5, 0.0, 0.1811], ["N", 0.6667, 0.3333, 0.1811], ["N", 0.8333, 0.6667, 0.1811], ["N", 0.8333, 0.1667, 0.1811], ["Ga", 0.0, 0.5, 0.2231], ["Ga", 0.1667, 0.8333, 0.2231], ["Ga", 0.0, 0.0, 0.2231], ["Ga", 0.1667, 0.3333, 0.2231], ["Ga", 0.3333, 0.6667, 0.2231], ["Ga", 0.3333, 0.1667, 0.2231], ["Ga", 0.5, 0.5, 0.2231], ["Ga", 0.6667, 0.8333, 0.2231], ["Ga", 0.5, 0.0, 0.2231], ["Ga", 0.6667, 0.3333, 0.2231], ["Ga", 0.8333, 0.6667, 0.2231], ["Ga", 0.8333, 0.1667, 0.2231], ["N", 0.1667, 0.6667, 0.2369], ["N", 0.3333, 1.0, 0.2369], ["N", 0.1667, 0.1667, 0.2369], ["N", 0.3333, 0.5, 0.2369], ["N", 0.5, 0.8333, 0.2369], ["N", 0.5, 0.3333, 0.2369], ["N", 0.6667, 0.6667, 0.2369], ["N", 0.8333, 1.0, 0.2369], ["N", 0.6667, 0.1667, 0.2369], ["N", 0.8333, 0.5, 0.2369], ["N", 0.0, 0.8333, 0.2369], ["N", 1.0, 0.3333, 0.2369], ["H", 0.3333, 1.0, 0.2588], ["H", 0.1667, 0.1667, 0.2588], ["H", 0.3333, 0.5, 0.2588], ["H", 0.5, 0.8333, 0.2588], ["H", 0.6667, 0.6667, 0.2588], ["H", 0.6667, 0.1667, 0.2588], ["H", 0.8333, 0.5, 0.2588], ["H", 0.0, 0.8333, 0.2588], ["H", 1.0, 0.3333, 0.2588], ["O", 0.6792, 0.2661, 0.8028], ["Mg", 0.4968, 0.1533, 0.9393], ["Ta", 0.8348, 0.995, 0.6652], ["O", 0.2553, 0.6705, 0.8291], ["Mg", 0.6264, 0.4, 0.8258], ["O", 0.5034, 0.7246, 0.8563], ["O", 0.9425, 0.4107, 0.7406], ["O", 0.1628, 0.1552, 0.9137], ["O", 0.6739, 0.8408, 0.6427], ["O", 0.016, 0.5177, 0.642], ["O", 0.6108, 0.9169, 0.9001], ["O", 0.3893, 0.4986, 0.7456], ["O", 0.3125, 0.6624, 0.9615], ["Mg", 0.4209, 0.4963, 0.7872], ["Mg", 0.3712, 0.0854, 0.8369], ["Ta", 0.6935, 0.8387, 0.9223], ["Mg", 0.2863, 0.0099, 0.6667], ["O", 0.4591, 0.9647, 0.8377], ["Ta", 0.6605, 0.3311, 0.883], ["Ta", 0.3776, 0.5112, 0.7078], ["O", 0.3858, 0.0289, 0.7412], ["Ta", 0.1683, 0.9994, 0.9346], ["O", 0.4798, 0.6699, 0.9209], ["O", 0.5083, 0.5012, 0.9604], ["O", 0.6759, 0.8006, 0.7487], ["O", 0.2722, 0.7328, 0.8979], ["O", 0.3014, 0.4571, 0.8892], ["Mg", 0.9906, 0.6707, 0.942], ["O", 0.6693, 0.2166, 0.9152], ["O", 0.8185, 0.8384, 0.6876], ["Mg", 0.7149, 0.7958, 0.8215], ["Mg", 0.0738, 0.6504, 0.8235], ["Mg", 0.954, 0.7243, 0.7708], ["O", 0.5171, 0.0047, 0.6411], ["O", 0.5211, 0.5013, 0.6413], ["O", 0.8729, 0.185, 0.9613], ["O", 0.169, 0.3324, 0.9582], ["O", 0.4097, 0.8466, 0.7815], ["O", 0.8717, 0.7824, 0.8021], ["Mg", 0.857, 0.6811, 0.8816], ["Mg", 0.6618, 0.1098, 0.8282], ["Mg", 0.9965, 0.6686, 0.6588], ["O", 0.0228, 0.732, 0.8543], ["O", 0.7144, 0.6781, 0.9114], ["O", 0.6768, 0.0136, 0.6857], ["Mg", 0.7556, 0.1181, 0.896], ["Ta", 0.3811, 0.6503, 0.8881], ["Mg", 0.8504, 0.1861, 0.7215], ["O", 0.9453, 0.8683, 0.7367], ["O", 0.8131, 0.1465, 0.6412], ["O", 0.4865, 0.9937, 0.9596], ["O", 0.1733, 0.1287, 0.7575], ["Ta", 0.069, 0.1958, 0.785], ["O", 0.8033, 0.4946, 0.9125], ["O", 0.1272, 0.8334, 0.8017], ["O", 0.9659, 0.1455, 0.7473], ["Ta", 0.5123, 0.0127, 0.7169], ["Ta", 0.4435, 0.793, 0.8237], ["O", 0.162, 0.8375, 0.96], ["O", 0.4918, 0.2608, 0.8586], ["Mg", 0.4934, 0.3431, 0.6638], ["O", 0.6897, 0.3277, 0.7489], ["O", 0.66, 0.0509, 0.7426], ["O", 0.9321, 0.5388, 0.7934], ["O", 0.3655, 0.0829, 0.7943], ["Ta", 0.0121, 0.1832, 0.9352], ["O", 0.6756, 0.8441, 0.9612], ["Mg", 0.1104, 0.6003, 0.7244], ["Ta", 0.2819, 0.9071, 0.7746], ["Ta", 0.0103, 0.8868, 0.8327], ["Mg", 0.842, 0.3417, 0.939], ["O", 0.1686, 0.0543, 0.6947], ["O", 0.6489, 0.3048, 0.6403], ["O", 0.2199, 0.3586, 0.7937], ["O", 0.965, 0.1211, 0.6945], ["O", 0.5704, 0.6478, 0.6979], ["O", 0.9813, 0.506, 0.9595], ["Ta", 0.0581, 0.0537, 0.7255], ["Ta", 0.6689, 0.1712, 0.6606], ["O", 0.8533, 0.8397, 0.8555], ["Ta", 0.7877, 0.448, 0.7144], ["O", 0.1876, 0.9989, 0.8533], ["O", 0.159, 0.3386, 0.6425], ["O", 0.8411, 0.6752, 0.6416], ["O", 0.3299, 0.1761, 0.6436], ["Mg", 0.6142, 0.8998, 0.7724], ["O", 0.8155, 0.6447, 0.9618], ["O", 0.7794, 0.2825, 0.694], ["O", 0.7865, 0.6024, 0.7405], ["O", 0.0373, 0.0651, 0.8135], ["O", 0.2224, 0.5367, 0.7005], ["O", 0.322, 0.1354, 0.9601], ["O", 0.1679, 0.8412, 0.6452], ["O", 0.1436, 0.7605, 0.7497], ["Mg", 0.1861, 0.8537, 0.8822], ["O", 0.3462, 0.669, 0.6428], ["O", 0.3389, 0.3457, 0.6909], ["O", 0.6674, 0.9484, 0.8128], ["O", 0.7413, 0.4951, 0.859], ["O", 0.3176, 0.0088, 0.9123], ["O", 0.6575, 0.3508, 0.9608], ["O", 0.7267, 0.223, 0.8627], ["Mg", 0.1789, 0.201, 0.6641], ["O", 0.9294, 0.2614, 0.7923], ["Ta", 0.6624, 0.508, 0.9384], ["Mg", 0.3408, 0.5148, 0.9473], ["Mg", 0.3378, 0.828, 0.9406], ["Ta", 0.8443, 0.3609, 0.7782], ["O", 0.9601, 0.5902, 0.699], ["Mg", 0.3384, 0.293, 0.892], ["Ta", 0.744, 0.7326, 0.7233], ["O", 0.8665, 0.0051, 0.9159], ["O", 0.6582, 0.4533, 0.6912], ["O", 0.5249, 0.358, 0.9111], ["O", 0.9847, 0.0268, 0.6414], ["O", 0.0284, 0.0224, 0.9601], ["O", 0.4989, 0.125, 0.6866], ["Mg", 0.1738, 0.5091, 0.6578], ["Mg", 0.6756, 0.6605, 0.6585], ["O", 0.4137, 0.8374, 0.7023], ["Mg", 0.5166, 0.2504, 0.7748], ["Mg", 0.4908, 0.8302, 0.662], ["O", 0.5176, 0.6933, 0.801], ["O", 0.0386, 0.8259, 0.9123], ["O", 0.9545, 0.2736, 0.9101], ["O", 0.5273, 0.4087, 0.7942]]}, "structure_after_r2scan": {"lattice_angstrom": [[9.567, 5.524, 0.0], [-9.567, 5.524, 0.0], [0.0, 0.0, 46.56]], "sites_fractional": [["Ga", 0.003, 0.5026, 0.6034], ["Ga", 0.1704, 0.8347, 0.606], ["Ga", 0.0039, 0.0022, 0.6013], ["Ga", 0.1684, 0.3349, 0.6033], ["Ga", 0.3351, 0.6655, 0.6033], ["Ga", 0.3354, 0.1708, 0.6044], ["Ga", 0.5015, 0.5025, 0.6025], ["Ga", 0.6718, 0.8349, 0.6013], ["Ga", 0.5022, 1.0, 0.6001], ["Ga", 0.6667, 0.3355, 0.6005], ["Ga", 0.8371, 0.6687, 0.6037], ["Ga", 0.8372, 0.1697, 0.6005], ["N", 0.1708, 0.6712, 0.5893], ["N", 0.3348, 0.0028, 0.5902], ["N", 0.1698, 0.1685, 0.5891], ["N", 0.3348, 0.5002, 0.5885], ["N", 0.5037, 0.8329, 0.5888], ["N", 0.4997, 0.3337, 0.5887], ["N", 0.6713, 0.6696, 0.5887], ["N", 0.8362, 0.0023, 0.5884], ["N", 0.6697, 0.1687, 0.588], ["N", 0.8348, 0.5011, 0.5891], ["N", 0.0048, 0.8357, 0.5896], ["N", 0.0016, 0.3354, 0.5887], ["Ga", 0.1675, 0.668, 0.5476], ["Ga", 0.332, 0.0001, 0.5476], ["Ga", 0.1677, 0.1676, 0.5472], ["Ga", 0.3334, 0.5001, 0.5471], ["Ga", 0.4999, 0.8321, 0.5467], ["Ga", 0.4991, 0.3331, 0.5469], ["Ga", 0.6675, 0.6666, 0.5469], ["Ga", 0.8337, 0.0, 0.5463], ["Ga", 0.6672, 0.1671, 0.5462], ["Ga", 0.8342, 0.5007, 0.5471], ["Ga", 0.0011, 0.8332, 0.5475], ["Ga", 0.001, 0.3345, 0.5469], ["N", 0.0, 0.5, 0.5331], ["N", 0.1667, 0.8333, 0.5331], ["N", 0.0, 0.0, 0.5331], ["N", 0.1667, 0.3333, 0.5331], ["N", 0.3333, 0.6667, 0.5331], ["N", 0.3333, 0.1667, 0.5331], ["N", 0.5, 0.5, 0.5331], ["N", 0.6667, 0.8333, 0.5331], ["N", 0.5, 0.0, 0.5331], ["N", 0.6667, 0.3333, 0.5331], ["N", 0.8333, 0.6667, 0.5331], ["N", 0.8333, 0.1667, 0.5331], ["Ga", 0.0, 0.5, 0.491], ["Ga", 0.1667, 0.8333, 0.491], ["Ga", 0.0, 0.0, 0.491], ["Ga", 0.1667, 0.3333, 0.491], ["Ga", 0.3333, 0.6667, 0.491], ["Ga", 0.3333, 0.1667, 0.491], ["Ga", 0.5, 0.5, 0.491], ["Ga", 0.6667, 0.8333, 0.491], ["Ga", 0.5, 0.0, 0.491], ["Ga", 0.6667, 0.3333, 0.491], ["Ga", 0.8333, 0.6667, 0.491], ["Ga", 0.8333, 0.1667, 0.491], ["N", 0.1667, 0.6667, 0.4773], ["N", 0.3333, 1.0, 0.4773], ["N", 0.1667, 0.1667, 0.4773], ["N", 0.3333, 0.5, 0.4773], ["N", 0.5, 0.8333, 0.4773], ["N", 0.5, 0.3333, 0.4773], ["N", 0.6667, 0.6667, 0.4773], ["N", 0.8333, 1.0, 0.4773], ["N", 0.6667, 0.1667, 0.4773], ["N", 0.8333, 0.5, 0.4773], ["N", 0.0, 0.8333, 0.4773], ["N", 1.0, 0.3333, 0.4773], ["Ga", 0.1667, 0.6667, 0.4353], ["Ga", 0.3333, 1.0, 0.4353], ["Ga", 0.1667, 0.1667, 0.4353], ["Ga", 0.3333, 0.5, 0.4353], ["Ga", 0.5, 0.8333, 0.4353], ["Ga", 0.5, 0.3333, 0.4353], ["Ga", 0.6667, 0.6667, 0.4353], ["Ga", 0.8333, 1.0, 0.4353], ["Ga", 0.6667, 0.1667, 0.4353], ["Ga", 0.8333, 0.5, 0.4353], ["Ga", 0.0, 0.8333, 0.4353], ["Ga", 1.0, 0.3333, 0.4353], ["N", 0.0, 0.5, 0.4215], ["N", 0.1667, 0.8333, 0.4215], ["N", 0.0, 0.0, 0.4215], ["N", 0.1667, 0.3333, 0.4215], ["N", 0.3333, 0.6667, 0.4215], ["N", 0.3333, 0.1667, 0.4215], ["N", 0.5, 0.5, 0.4215], ["N", 0.6667, 0.8333, 0.4215], ["N", 0.5, 0.0, 0.4215], ["N", 0.6667, 0.3333, 0.4215], ["N", 0.8333, 0.6667, 0.4215], ["N", 0.8333, 0.1667, 0.4215], ["Ga", 0.0, 0.5, 0.3795], ["Ga", 0.1667, 0.8333, 0.3795], ["Ga", 0.0, 0.0, 0.3795], ["Ga", 0.1667, 0.3333, 0.3795], ["Ga", 0.3333, 0.6667, 0.3795], ["Ga", 0.3333, 0.1667, 0.3795], ["Ga", 0.5, 0.5, 0.3795], ["Ga", 0.6667, 0.8333, 0.3795], ["Ga", 0.5, 0.0, 0.3795], ["Ga", 0.6667, 0.3333, 0.3795], ["Ga", 0.8333, 0.6667, 0.3795], ["Ga", 0.8333, 0.1667, 0.3795], ["N", 0.1667, 0.6667, 0.3657], ["N", 0.3333, 1.0, 0.3657], ["N", 0.1667, 0.1667, 0.3657], ["N", 0.3333, 0.5, 0.3657], ["N", 0.5, 0.8333, 0.3657], ["N", 0.5, 0.3333, 0.3657], ["N", 0.6667, 0.6667, 0.3657], ["N", 0.8333, 1.0, 0.3657], ["N", 0.6667, 0.1667, 0.3657], ["N", 0.8333, 0.5, 0.3657], ["N", 0.0, 0.8333, 0.3657], ["N", 1.0, 0.3333, 0.3657], ["H", 0.3333, 1.0, 0.3438], ["H", 0.1667, 0.1667, 0.3438], ["H", 0.3333, 0.5, 0.3438], ["H", 0.5, 0.8333, 0.3438], ["H", 0.6667, 0.6667, 0.3438], ["H", 0.6667, 0.1667, 0.3438], ["H", 0.8333, 0.5, 0.3438], ["H", 0.0, 0.8333, 0.3438], ["H", 1.0, 0.3333, 0.3438], ["Ga", 0.9985, 0.5003, 0.9986], ["Ga", 0.1655, 0.8347, 0.0012], ["Ga", 0.9981, 0.999, 0.9995], ["Ga", 0.1625, 0.3313, 0.9989], ["Ga", 0.3305, 0.6718, 0.9994], ["Ga", 0.3284, 0.1615, 0.9996], ["Ga", 0.4988, 0.4981, 0.0011], ["Ga", 0.6633, 0.832, 0.0009], ["Ga", 0.4971, 0.9983, 0.9987], ["Ga", 0.6651, 0.3346, 0.001], ["Ga", 0.8298, 0.6635, 0.0015], ["Ga", 0.8345, 0.1661, 0.0003], ["N", 0.1629, 0.6668, 0.0139], ["N", 0.3319, 0.9993, 0.0145], ["N", 0.1644, 0.1667, 0.0133], ["N", 0.3307, 0.4995, 0.0123], ["N", 0.4994, 0.8342, 0.014], ["N", 0.4949, 0.3297, 0.0137], ["N", 0.6638, 0.6653, 0.0141], ["N", 0.8319, 0.998, 0.0135], ["N", 0.6668, 0.1669, 0.0128], ["N", 0.8317, 0.4987, 0.0146], ["N", 0.9955, 0.8326, 0.0138], ["N", 0.0005, 0.335, 0.0136], ["Ga", 0.1659, 0.6664, 0.0555], ["Ga", 0.3336, 1.0, 0.0558], ["Ga", 0.1667, 0.1671, 0.0553], ["Ga", 0.3324, 0.4999, 0.055], ["Ga", 0.4996, 0.8337, 0.0556], ["Ga", 0.499, 0.3324, 0.0557], ["Ga", 0.6665, 0.6667, 0.056], ["Ga", 0.8335, 0.9999, 0.0556], ["Ga", 0.6664, 0.1663, 0.0552], ["Ga", 0.8337, 0.4997, 0.0559], ["Ga", 0.9996, 0.8336, 0.0557], ["Ga", 0.0005, 0.3342, 0.0554], ["N", 0.0, 0.5, 0.0695], ["N", 0.1667, 0.8333, 0.0695], ["N", 0.0, 0.0, 0.0695], ["N", 0.1667, 0.3333, 0.0695], ["N", 0.3333, 0.6667, 0.0695], ["N", 0.3333, 0.1667, 0.0695], ["N", 0.5, 0.5, 0.0695], ["N", 0.6667, 0.8333, 0.0695], ["N", 0.5, 0.0, 0.0695], ["N", 0.6667, 0.3333, 0.0695], ["N", 0.8333, 0.6667, 0.0695], ["N", 0.8333, 0.1667, 0.0695], ["Ga", 0.0, 0.5, 0.1116], ["Ga", 0.1667, 0.8333, 0.1116], ["Ga", 0.0, 0.0, 0.1116], ["Ga", 0.1667, 0.3333, 0.1116], ["Ga", 0.3333, 0.6667, 0.1116], ["Ga", 0.3333, 0.1667, 0.1116], ["Ga", 0.5, 0.5, 0.1116], ["Ga", 0.6667, 0.8333, 0.1116], ["Ga", 0.5, 0.0, 0.1116], ["Ga", 0.6667, 0.3333, 0.1116], ["Ga", 0.8333, 0.6667, 0.1116], ["Ga", 0.8333, 0.1667, 0.1116], ["N", 0.1667, 0.6667, 0.1253], ["N", 0.3333, 1.0, 0.1253], ["N", 0.1667, 0.1667, 0.1253], ["N", 0.3333, 0.5, 0.1253], ["N", 0.5, 0.8333, 0.1253], ["N", 0.5, 0.3333, 0.1253], ["N", 0.6667, 0.6667, 0.1253], ["N", 0.8333, 1.0, 0.1253], ["N", 0.6667, 0.1667, 0.1253], ["N", 0.8333, 0.5, 0.1253], ["N", 0.0, 0.8333, 0.1253], ["N", 1.0, 0.3333, 0.1253], ["Ga", 0.1667, 0.6667, 0.1673], ["Ga", 0.3333, 1.0, 0.1673], ["Ga", 0.1667, 0.1667, 0.1673], ["Ga", 0.3333, 0.5, 0.1673], ["Ga", 0.5, 0.8333, 0.1673], ["Ga", 0.5, 0.3333, 0.1673], ["Ga", 0.6667, 0.6667, 0.1673], ["Ga", 0.8333, 1.0, 0.1673], ["Ga", 0.6667, 0.1667, 0.1673], ["Ga", 0.8333, 0.5, 0.1673], ["Ga", 0.0, 0.8333, 0.1673], ["Ga", 1.0, 0.3333, 0.1673], ["N", 0.0, 0.5, 0.1811], ["N", 0.1667, 0.8333, 0.1811], ["N", 0.0, 0.0, 0.1811], ["N", 0.1667, 0.3333, 0.1811], ["N", 0.3333, 0.6667, 0.1811], ["N", 0.3333, 0.1667, 0.1811], ["N", 0.5, 0.5, 0.1811], ["N", 0.6667, 0.8333, 0.1811], ["N", 0.5, 0.0, 0.1811], ["N", 0.6667, 0.3333, 0.1811], ["N", 0.8333, 0.6667, 0.1811], ["N", 0.8333, 0.1667, 0.1811], ["Ga", 0.0, 0.5, 0.2231], ["Ga", 0.1667, 0.8333, 0.2231], ["Ga", 0.0, 0.0, 0.2231], ["Ga", 0.1667, 0.3333, 0.2231], ["Ga", 0.3333, 0.6667, 0.2231], ["Ga", 0.3333, 0.1667, 0.2231], ["Ga", 0.5, 0.5, 0.2231], ["Ga", 0.6667, 0.8333, 0.2231], ["Ga", 0.5, 0.0, 0.2231], ["Ga", 0.6667, 0.3333, 0.2231], ["Ga", 0.8333, 0.6667, 0.2231], ["Ga", 0.8333, 0.1667, 0.2231], ["N", 0.1667, 0.6667, 0.2369], ["N", 0.3333, 1.0, 0.2369], ["N", 0.1667, 0.1667, 0.2369], ["N", 0.3333, 0.5, 0.2369], ["N", 0.5, 0.8333, 0.2369], ["N", 0.5, 0.3333, 0.2369], ["N", 0.6667, 0.6667, 0.2369], ["N", 0.8333, 1.0, 0.2369], ["N", 0.6667, 0.1667, 0.2369], ["N", 0.8333, 0.5, 0.2369], ["N", 0.0, 0.8333, 0.2369], ["N", 1.0, 0.3333, 0.2369], ["H", 0.3333, 1.0, 0.2588], ["H", 0.1667, 0.1667, 0.2588], ["H", 0.3333, 0.5, 0.2588], ["H", 0.5, 0.8333, 0.2588], ["H", 0.6667, 0.6667, 0.2588], ["H", 0.6667, 0.1667, 0.2588], ["H", 0.8333, 0.5, 0.2588], ["H", 0.0, 0.8333, 0.2588], ["H", 1.0, 0.3333, 0.2588], ["O", 0.6744, 0.2548, 0.8043], ["Mg", 0.4899, 0.1526, 0.9397], ["Ta", 0.8487, 0.0074, 0.6656], ["O", 0.2714, 0.6518, 0.8383], ["Mg", 0.6136, 0.3879, 0.8263], ["O", 0.5213, 0.736, 0.8605], ["O", 0.9343, 0.3862, 0.7415], ["O", 0.1524, 0.1438, 0.9132], ["O", 0.6878, 0.8418, 0.6435], ["O", 0.0167, 0.5162, 0.642], ["O", 0.5775, 0.9124, 0.9091], ["O", 0.3934, 0.5283, 0.7452], ["O", 0.3279, 0.6724, 0.9608], ["Mg", 0.4121, 0.4839, 0.7861], ["Mg", 0.3728, 0.0695, 0.8341], ["Ta", 0.6744, 0.8232, 0.9222], ["Mg", 0.2812, 0.0107, 0.6674], ["O", 0.4668, 0.9563, 0.8363], ["Ta", 0.6543, 0.3195, 0.883], ["Ta", 0.3899, 0.5493, 0.7074], ["O", 0.3639, 0.9528, 0.7361], ["Ta", 0.1634, 0.9878, 0.9352], ["O", 0.4596, 0.6462, 0.9155], ["O", 0.5049, 0.4976, 0.96], ["O", 0.6881, 0.7899, 0.7535], ["O", 0.2613, 0.7143, 0.8974], ["O", 0.2868, 0.4311, 0.8819], ["Mg", 0.9899, 0.6652, 0.9423], ["O", 0.6634, 0.2123, 0.9161], ["O", 0.8479, 0.8778, 0.6945], ["Mg", 0.7239, 0.7802, 0.8205], ["Mg", 0.0871, 0.6322, 0.8263], ["Mg", 0.9577, 0.7003, 0.7719], ["O", 0.5233, 0.9964, 0.6399], ["O", 0.527, 0.5089, 0.6407], ["O", 0.8697, 0.1783, 0.9613], ["O", 0.1642, 0.3298, 0.9574], ["O", 0.4081, 0.8141, 0.7835], ["O", 0.8789, 0.7629, 0.8022], ["Mg", 0.8539, 0.668, 0.8824], ["Mg", 0.6703, 0.1016, 0.829], ["Mg", 0.9975, 0.6632, 0.6599], ["O", 0.0226, 0.7146, 0.855], ["O", 0.7051, 0.6665, 0.9112], ["O", 0.6772, 0.0046, 0.6855], ["Mg", 0.7419, 0.1042, 0.899], ["Ta", 0.3537, 0.6217, 0.8825], ["Mg", 0.8568, 0.1881, 0.722], ["O", 0.9629, 0.8536, 0.7388], ["O", 0.8132, 0.1475, 0.6421], ["O", 0.4851, 0.9966, 0.9603], ["O", 0.167, 0.1238, 0.7549], ["Ta", 0.0622, 0.1757, 0.7838], ["O", 0.7987, 0.4856, 0.9121], ["O", 0.1379, 0.8104, 0.8033], ["O", 0.941, 0.1091, 0.7476], ["Ta", 0.5131, 0.9637, 0.7148], ["Ta", 0.4585, 0.7835, 0.826], ["O", 0.141, 0.8377, 0.9619], ["O", 0.4857, 0.2444, 0.8578], ["Mg", 0.4872, 0.3529, 0.6643], ["O", 0.6871, 0.3155, 0.7508], ["O", 0.6512, 0.0337, 0.743], ["O", 0.9396, 0.5183, 0.796], ["O", 0.3684, 0.0576, 0.7896], ["Ta", 0.0087, 0.1756, 0.9349], ["O", 0.6652, 0.8223, 0.961], ["Mg", 0.0923, 0.5693, 0.725], ["Ta", 0.2818, 0.8732, 0.7737], ["Ta", 0.0147, 0.8673, 0.8328], ["Mg", 0.8412, 0.3373, 0.9388], ["O", 0.171, 0.0617, 0.6945], ["O", 0.6438, 0.2967, 0.6408], ["O", 0.2076, 0.3456, 0.7914], ["O", 0.9793, 0.1455, 0.6934], ["O", 0.6032, 0.6492, 0.6989], ["O", 0.9793, 0.5005, 0.9598], ["Ta", 0.0449, 0.0378, 0.7239], ["Ta", 0.6597, 0.1625, 0.6614], ["O", 0.8583, 0.8274, 0.8549], ["Ta", 0.776, 0.4305, 0.7156], ["O", 0.1927, 0.9832, 0.8523], ["O", 0.1594, 0.338, 0.6419], ["O", 0.8448, 0.6749, 0.6428], ["O", 0.332, 0.1811, 0.6448], ["Mg", 0.6217, 0.8954, 0.7734], ["O", 0.8101, 0.6358, 0.9616], ["O", 0.7701, 0.267, 0.695], ["O", 0.7844, 0.5877, 0.7416], ["O", 0.0412, 0.0485, 0.812], ["O", 0.2109, 0.5306, 0.7001], ["O", 0.3144, 0.1312, 0.9601], ["O", 0.1679, 0.8402, 0.6459], ["O", 0.1325, 0.7191, 0.7523], ["Mg", 0.186, 0.8422, 0.8834], ["O", 0.3475, 0.6645, 0.6425], ["O", 0.3506, 0.3808, 0.6907], ["O", 0.6716, 0.9334, 0.814], ["O", 0.7329, 0.4834, 0.859], ["O", 0.3139, 0.0022, 0.9125], ["O", 0.6518, 0.3465, 0.961], ["O", 0.7222, 0.209, 0.8641], ["Mg", 0.1872, 0.218, 0.667], ["O", 0.9131, 0.231, 0.7929], ["Ta", 0.6574, 0.5015, 0.938], ["Mg", 0.3393, 0.5149, 0.947], ["Mg", 0.3945, 0.8356, 0.9343], ["Ta", 0.8405, 0.343, 0.7799], ["O", 0.9476, 0.5728, 0.6996], ["Mg", 0.3292, 0.2743, 0.8897], ["Ta", 0.7592, 0.7334, 0.7262], ["O", 0.8433, 0.9917, 0.9148], ["O", 0.6392, 0.4197, 0.6931], ["O", 0.5177, 0.3467, 0.9106], ["O", 0.9887, 0.0245, 0.6413], ["O", 0.0181, 0.0178, 0.9594], ["O", 0.4867, 0.0819, 0.6873], ["Mg", 0.1729, 0.5057, 0.6576], ["Mg", 0.6807, 0.663, 0.6583], ["O", 0.4474, 0.7794, 0.7025], ["Mg", 0.5158, 0.2396, 0.7751], ["Mg", 0.5048, 0.8235, 0.6584], ["O", 0.5216, 0.6708, 0.8053], ["O", 0.0346, 0.8152, 0.9119], ["O", 0.9464, 0.2638, 0.9102], ["O", 0.5095, 0.3869, 0.7945]]}, "definitions": "The barrier for holes is the channel's valence edge less the insulator's, and that for electrons is the insulator's conduction edge less the channel's. By our own rule, the glass's valence edge passes over one filled level for every 20 anions, which in oxides usually puts it 0.2 to 0.7 eV under the highest, and with nitrogen can put it further. Its conduction edge passes over up to as many empty levels that are spread over fewer than ten atoms.", "run_times": ["r²SCAN and HSE06 on the channel's crystal (4 atoms): 11 s on 16 vCPUs (Intel Xeon).", "melt, quench and vibrations of the glass with PET-MAD, 6 runs (117 atoms): 2,294 to 2,632 s each on 4 vCPUs (AMD EPYC).", "r²SCAN relaxation of the glass in the DFT code, 6 runs (117 atoms): 145 to 915 s each on 16 vCPUs (AMD EPYC, Intel Xeon).", "levels of the glass in the DFT code, once with HSE06 and twice with dielectric-dependent PBE0, 6 runs (117 atoms): 263 to 670 s each on 16 vCPUs (AMD EPYC, Intel Xeon).", "melt and quench of the insulator on the channel with PET-MAD, 10 runs (294 atoms): 1,460 to 2,778 s each on 16 vCPUs (AMD EPYC).", "r²SCAN relaxation of the stack in the DFT code, 10 runs (384 atoms): 321 to 833 s each on 16 vCPUs (AMD EPYC, Intel Xeon)."]}